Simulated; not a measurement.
{"formula": "Ba4Sr5Ca3", "space_group": "P-1", "property": "electric field gradients and quadrupole couplings", "method": {"name": "r²SCAN", "program": "dft", "known_error": "In our tests on 74 crystals, none a known magnet or with a U, 83 quadrupole couplings lay typically 10% from the measured ones, but small ones can be far off, and in four salts with nearly degenerate d orbitals Fe's Mössbauer splittings were mostly 1.6 to 3 times too large."}, "notes": ["The gradients are those of the magnetic state, whose order, uneven filling of the orbitals or slight distortion can give a site a gradient or an asymmetry that the structure's symmetry forbids. An NQR line leaves out the hyperfine field of that order, which would split it."], "caution": "Some of these results are doubtful; see the notes after them.", "structure": {"cell": {"a": 7.456, "b": 8.641, "c": 10.736, "alpha": 78.73, "beta": 83.62, "gamma": 89.7}, "sites": [["Ba", "2i", 0.1068, 0.6708, 0.3294], ["Ba", "2i", 0.3867, 0.5916, 0.6653], ["Sr", "1a", 0, 0, 0], ["Sr", "2i", -0.1156, 0.8399, 0.6667], ["Sr", "2i", 0.4953, 0.248, -0.0007], ["Ca", "1c", 0, 0.5, 0], ["Ca", "2i", 0.6106, 0.9199, 0.3357]], "relaxed_in": "r²SCAN", "starting_structure": "a calculated one from the Alexandria database"}, "values": {"sites": null}, "ground_state": {"method": "r²SCAN", "program": "dft", "energy_above_hull_meV_per_atom": 0, "magnetic_order": "ferromagnetic"}, "notes_on_the_results": {"notes": ["The gradients are for atoms at rest. Vzz is the tensor's principal value of largest size, in 10²¹ V/m², and η its asymmetry. C_Q is the size of eQVzz/h, for ¹³⁷Ba, which has spin 3/2 and Q = +236 mb (Stone, IAEA, INDC(NDS)-0833, 2021). A site's number counts its element's sites in the structure's order. None is given as a value, since a gradient at Ba didn't settle.", "The gradient at Ba1 didn't settle, since its Vzz of about +2.23 changes by 0.81 on a coarser mesh of k-points.", "At Ba2, Vzz = +2.91 to +3.27 and η = 0.72 to 0.85, so ¹³⁷Ba has C_Q = 16.6 to 18.7 MHz and its NQR line at 9.0 to 10.4 MHz. A coarser mesh of k-points changes it by 17%.", "Vzz at other sites: Sr1 +1.78, Sr2 −0.94 to +1.19 (with η = 0.99, so of unsure sign), Sr3 +1.07 to +1.37, Ca1 +0.74, Ca2 +0.41 to +0.61. Vzz at Sr2, Sr3 and Ca2 is unsure, since it changes much with the k-points.", "At another element's site that isn't called unsure, a coarser mesh of k-points may change the gradient by up to a quarter, or by 0.04 × 10²¹ V/m² where it is small.", "The remaining notes are on the crystal's structure and ground state.", "The crystal's relaxation moved far from the starting structure.", "DFT often gives a metal weak moments that the real one lacks, so this one's may not be real.", "In its magnetic order, a distortion shifts atoms by up to 0.03 Å, which is averaged out in the structure that is given."]}, "run_times": {"this_property": ["r²SCAN single point with electric field gradients (12 atoms, 330 k-points, spin-polarised): 39 min on 32 vCPUs (AMD EPYC).", "r²SCAN single point with electric field gradients (12 atoms, 144 k-points, spin-polarised): 31 min on 16 vCPUs (AMD EPYC).", "Together these used 29 vCPU-hours."]}}